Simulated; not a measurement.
{"formula": "BaPt2In2", "space_group": "C2/c", "property": "relaxed structure and formation energy", "method": {"name": "r²SCAN", "program": "our DFT code", "known_error": "On alloys and other crystals with few anions or none in our tests, it missed measured formation enthalpies by 0.05 eV per atom and volumes by 1.5% on average. Its competing phases and elements may have used any of our builds. Put on one zero, their energies agreed within 0.13 meV per atom in nine of ten, but about one magnetic run in fifty ended in another state."}, "notes": ["A learned potential took the relaxation's first steps, and DFT finished it. No distortion of lower symmetry was looked for, except any that an order of spins or orbitals brings, so the crystal may be unstable against one.", "The values with spin–orbit coupling rest on a further run, with no atom moved. All the others leave it out. In our tests on six compounds, our DFT code and VASP differed by 0.01 eV per atom on average in the coupling's effect on the formation energy.", "The hull is built from a list of measured and predicted phases of these elements, in the same method. Most of those were relaxed by a learned potential and then loosely by DFT, which in a few left the potential's cell as it was.", "In our tests the cohesive energies of 22 transition metals missed by 0.4 eV per atom on average, and a compound carries its elements' errors in proportion.", "The states at the Fermi level are averaged over about 0.1 eV.", "The formation energy is relative to bcc Ba, fcc Pt and tetragonal In."], "structure": {"cell": {"a": 12.511, "b": 6.193, "c": 8.335, "beta": 127}, "sites": [["Ba", "4e", 0, 0.137, 0.25], ["Pt", "8f", 0.0784, 0.3683, 0.9643], ["In", "8f", 0.2004, 0.3619, 0.7818]], "relaxed_in": "r²SCAN", "before_relaxation": {"source": "a guess, made by putting other elements into another crystal's structure, and relaxing or resizing it with learned potentials", "space_group": "C2/c", "cell": {"a": 12.522, "b": 6.127, "c": 8.385, "beta": 126.88}, "sites": [["Ba", "4e", 0, 0.1368, 0.25], ["Pt", "8f", 0.0789, 0.3675, 0.964], ["In", "8f", 0.1987, 0.3623, 0.7818]]}}, "values": {"formation_energy_eV_per_atom": -0.782, "energy_above_hull_meV_per_atom": 9, "cohesive_energy_eV_per_atom": 4.42, "band_gap_eV": 0.0, "states_at_fermi_level_per_eV_per_atom": 0.49, "unenhanced_sommerfeld_coefficient_mJ_per_K2_per_mol_of_atoms": 1.14, "density_g_per_cm3": 9.75, "volume_Å3_per_atom": 25.79, "magnetic_order": "none", "formation_energy_with_spin_orbit_eV_per_atom": -0.754, "band_gap_with_spin_orbit_eV": 0.0, "states_at_fermi_level_with_spin_orbit_per_eV_per_atom": 0.51, "dimensions_of_bonding": 3, "is_polar": false, "nearest_neighbours_Å": {"Pt–In": 2.67, "Ba–Pt": 3.38}, "neighbours": {"Ba": "6 Pt (2 at 3.38, 2 at 3.39 and 2 at 3.44 Å) and 10 In at 3.81 to 3.91 Å", "Pt": "4 In at 2.67 to 2.79 Å, 2 Pt at 2.86 and 2.88 Å and 3 Ba (1 at 3.38, 1 at 3.39 and 1 at 3.44 Å)", "In": "4 Pt at 2.67 to 2.79 Å, 3 In (1 at 3.36 and 2 at 3.49 Å) and 5 Ba at 3.81 to 3.91 Å"}, "lowest_mixture_of_other_formulas": [{"formula": "Ba4Pt9In13", "space_group": "P-6m2", "share_of_atoms": 0.8, "formation_energy_eV_per_atom": -0.765, "structure_is_by_analogy": true}, {"formula": "Ba2Pt3", "space_group": "Cmce", "share_of_atoms": 0.154, "formation_energy_eV_per_atom": -0.903, "structure_is_from": "OQMD"}, {"formula": "BaPt2", "space_group": "Fd-3m", "share_of_atoms": 0.046, "formation_energy_eV_per_atom": -0.863, "structure_is_from": "the Materials Project"}], "energy_above_that_mixture_meV_per_atom": 9}, "notes_on_the_results": {"notes": ["Another structure of this formula, one from the Materials Project in space group I4/mmm, lies 7 meV per atom below the crystal. That structure has a formation energy of −0.790 eV per atom and 24.3 Å³ per atom, and is listed with 5 atoms in its primitive cell. On its own mesh of k-points, that structure's gap is zero in r²SCAN.", "No lower state came from starting with parallel spins."]}, "run_times": {"relaxation_and_ground_state": ["The learned potential PET-MAD, first guess at the structure, which DFT may not use (10 atoms): 10 s on 4 vCPUs (AMD EPYC).", "Our DFT code, r²SCAN single point, 2 runs (10 atoms): 18 s (36 k-points, spin-polarised) and 29 s (144 k-points, light settings) on 4 vCPUs (Intel Xeon).", "Our DFT code, r²SCAN single point, 3 runs (10 atoms): from 4 s (144 k-points, spin-polarised, light settings) to 12 s (320 k-points) on 16 vCPUs, summing to 27 s.", "Our DFT code, r²SCAN relaxation (10 atoms, 144 k-points, 4 steps): 28 s on 16 vCPUs (Intel Xeon).", "Our DFT code, r²SCAN single point with band energies (10 atoms, 192 k-points, bands at 258 k-points): 32 s on 16 vCPUs (Intel Xeon).", "Our DFT code, r²SCAN single point with density of states (10 atoms, 75 k-points, 600-point k-mesh for the density of states): 31 s on 16 vCPUs (Intel Xeon).", "Our DFT code, r²SCAN+SOC single point with density of states (10 atoms, 75 k-points, 600-point k-mesh for the density of states): 41 s on 16 vCPUs (Intel Xeon).", "Together these used 46 vCPU-minutes."]}}